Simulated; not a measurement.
{"property": "formation energy and charge levels of a defect in a 2D semiconductor or insulator", "host": "monolayer GaSe (GaSe type)", "formula": "GaSe", "defect": "Ga on a site of Se", "symbol": "Ga_Se", "series": ["Atoms on a site of Se, in monolayer GaSe, with what is put in changing", "Monolayers with Ga on the site of an anion, with the host changing"], "method": "Plane-wave PAW DFT in our DFT code, on a free-standing monolayer that repeats only in its plane, with no symmetry and no vibrations. r²SCAN+rVV10 made 78 rough relaxations in a cell of 48 sites at one k-point, from different sites, remade bonds, random moves and net spins, and from the lowest neutral shapes among 120 relaxations in the learned potential PET-MAD and in another. r²SCAN+rVV10 relaxed the lowest few at each charge in the main cell of 144 sites at Γ, and HSE06, which has no dispersion here, relaxed the lowest few of those, and each charge's shape at the next. r²SCAN+rVV10 also tried HSE06's lowest. rev-vdW-DF2 relaxed only r²SCAN+rVV10's lowest, or failing that HSE06's. Each of these three functionals has its own lattice, which is held. Forces were brought under 0.025 eV/Å. The charges from −2 to +2 were tried. The screened hybrid is a single point on HSE06's structure. It is r²SCAN with a share of exact exchange that follows the sheet's calculated screening, from 13% at short range to 100% at long range. Spin–orbit coupling is only in the values that name it, which are single points with any moment along the normal. Each listed charge's lowest state in the main cell was tested by our DFT code's search for lower electronic states. A charged cell is corrected to a lone defect by our own form of the dielectric-slab correction (after Komsa and others, Phys. Rev. X 4, 031044), with r²SCAN+rVV10's static polarisabilities and the far atoms' potentials.", "lab_check_and_known_error": "This kind missed its lab check for levels, sites and ionisation energies, and passed it for the type of doping. The levels were measured by tunnelling in Mo and W dichalcogenides on substrates, while these sheets are free, and are themselves uncertain by 0.1 to 0.35 eV. With spin–orbit shifts added, HSE06's one-electron levels missed 21 measured depths by 0.30 eV on average (14% of the gap, against a mark of 10%), mostly by being shallower, and ordered 87% of clearly different pairs rightly. Its charge transition levels missed 12 by 0.29 eV (15%), the screened hybrid's by 0.27 (14%), and both ordered only 55% rightly. HSE06 had the measured type of doping in 24 of 26 cases, and the site, shape or spin in 10 of 14, some of them measured on thicker crystals, and two hosts' ionisation energies missed by 3% on average. Before doubtful measurements were set aside those were 25 of 29, 10 of 15 and, for three hosts, 6%. No formation energy was checked against a measurement. In r²SCAN+rVV10, and mostly in Mo and W dichalcogenides, a cell about twice as large moved formation energies and levels by 0.02 eV on average (under 1% of the mean energy or gap), though a shallow carrier's can move by 0.2. In that functional VASP repeated 49 formation energies to 0.02 eV on average (0.7% of their mean size), and 99 levels to under 0.01 eV (0.3% of the gap). In 59 cases from across this kind, a search with three times the starts found an HSE06 state that was over 0.1 eV lower (4% of a typical gap) at 10 of 195 charges, by up to 0.85 eV, though at none in a Mo or W dichalcogenide.", "definitions": "A defect counts as named while its guests stay near their sites and no other atom leaves its own by most of a bond. Other defects of the same atoms, such as swaps, weren't searched in full. Charge transition levels are thermodynamic, between the lowest shapes and spins found at each charge, and include the weakly screened energy of charging a sheet in vacuum. Of the band gaps, only the screened hybrid's and G₀W₀'s have that energy too, so a level just beyond another method's edge (a negative depth) can be inside a free sheet's gap. The screened hybrid's depths can be a few tenths of an eV too large, as its gap is mostly wider than G₀W₀'s and lacks spin–orbit coupling. A substrate or a dielectric would narrow the gap, and make donors and acceptors shallower. A carrier spreads over the cell if its mean weight on the outer half of the atoms is over 60% of that on all. A charge that is only such a carrier isn't counted, and a method that doesn't hold a charge has no value for its levels. A defect that is positive at mid-gap acts as a donor, and one that is negative as an acceptor, while a neutral one may still be a deep trap. There two charges are given where a level lies within 0.1 eV, and a neutral defect's spread carrier counts as given up. The screening length is 2π times the in-plane polarisability. One-electron levels are Kohn–Sham eigenvalues above that method's valence band, aligned by the far atoms with no charge correction. They're among the ten bands on either side of the last filled one, less those that spread over the cell. Without spin or spin–orbit coupling each holds two electrons. HSE06's solid reservoirs have r²SCAN+rVV10's cells, which are scaled to its own minimum unless they hold layers, chains or molecules. In a limit that is rich in one of the host's elements, the monolayer sets the other's, and no further compound is considered. A method in which the monolayer is unstable against its elements has no such limits. Heights count from the bent sheet, and nearest atoms are in Å from the defect's middle, with z along the normal. Moments are Hirshfeld's. A small v is a vacancy.", "notes": ["In HSE06 the level to the charge -2 lies well inside the conduction band, and isn't listed.", "In the screened hybrid the charge +2 isn't listed as stable, since it's the lowest only at Fermi levels where the perfect sheet itself traps carriers, or within 0.05 eV of those."], "host_values": {"lattice_constants_Å": {"HSE06": [3.776], "r²SCAN+rVV10": [3.751], "rev-vdW-DF2": [3.793]}, "bonds_in_HSE06_Å": {"Ga–Ga": [2.46], "Ga–Se": [2.47]}, "band_gap_eV": {"HSE06": 2.85, "screened hybrid": 3.74, "r²SCAN+rVV10": 2.59, "rev-vdW-DF2": 1.86, "r²SCAN+rVV10 with spin–orbit coupling": 2.57, "G₀W₀ from r²SCAN, on HSE06's structure": 3.68}, "valence_band_from_the_vacuum_eV": {"HSE06": -6.31, "screened hybrid": -6.79, "r²SCAN+rVV10": -6.08, "rev-vdW-DF2": -6.02, "r²SCAN+rVV10 with spin–orbit coupling": -6.06}, "static_screening_length_in_r²SCAN+rVV10_Å": 37.5, "carriers_trapped_by_the_perfect_sheet": {"about": "In the same cells and methods, the sheet with no defect was searched for a pair of holes or of electrons that traps itself, from joined atoms and broken bonds, and in HSE06 for a single carrier, from a few distortions. A positive depth means that they are lower trapped than in the band, and a negative one that the state is metastable. No barrier to trapping was calculated, and none of this was checked against a measurement.", "states": [{"carriers": "two electrons", "structure_in_HSE06": "One Ga lies 0.44 Å inwards and 0.91 Å sideways from a site of Ga, with 2 Ga at 2.42 and 2.65 Å and 2 Se at 2.49 Å. From it, that site's other neighbours are 1 Se at 3.48 Å. One Ga lies 0.45 Å inwards and 0.92 Å sideways from a site of Ga, with 2 Ga at 2.42 and 2.65 Å and 2 Se at 2.48 and 2.50 Å. From it, that site's other neighbours are 1 Se at 3.50 Å. Those two sites are 4.51 Å apart.", "transition": "(0/-2)", "below_the_conduction_band_eV": {"HSE06": -0.55, "screened hybrid": -0.11, "r²SCAN+rVV10": -0.57}}, {"carriers": "a hole", "structure_in_HSE06": "No bond is made or broken. The largest moment is 0.08 μB, on Se.", "transition": "(+1/0)", "above_the_valence_band_eV": {"HSE06": -0.27, "screened hybrid": 0.17}}, {"carriers": "two holes", "structure_in_HSE06": "Of the host's atoms, these have drawn apart: Ga–Ga from 2.46 to 4.26 Å.", "transition": "(+2/0)", "above_the_valence_band_eV": {"HSE06": -0.57, "screened hybrid": -0.21, "r²SCAN+rVV10": -0.91}}]}, "formation_energy_eV_per_formula_unit": {"HSE06": -1.42, "r²SCAN+rVV10": -1.26, "rev-vdW-DF2": -1.06}}, "formation_energy_when_neutral_eV": {"from solid Ga (Cmce) and solid Se (P3_121)": {"HSE06": 3.39, "r²SCAN+rVV10": 3.38, "rev-vdW-DF2": 2.99}, "Ga-rich": {"HSE06": 1.97, "r²SCAN+rVV10": 2.12, "rev-vdW-DF2": 1.93}, "Se-rich": {"HSE06": 4.81, "r²SCAN+rVV10": 4.64, "rev-vdW-DF2": 4.05}}, "charge_with_the_Fermi_level_at_mid_gap": {"HSE06": "0 or -1", "screened hybrid": "0 or -1", "r²SCAN+rVV10": "0 or -1", "rev-vdW-DF2": "0"}, "charges_stable_within_the_gap": {"HSE06": [1, 0, -1], "screened hybrid": [1, 0, -1]}, "charge_transition_levels": [{"transition": "(+2/+1)", "from_the_vacuum_eV": {"HSE06": -6.62, "screened hybrid": -6.76, "r²SCAN+rVV10": -6.63, "rev-vdW-DF2": -6.56, "r²SCAN+rVV10 with spin–orbit coupling": -6.63}, "above_the_valence_band_eV": {"HSE06": -0.31, "screened hybrid": 0.04, "r²SCAN+rVV10": -0.55, "rev-vdW-DF2": -0.54, "r²SCAN+rVV10 with spin–orbit coupling": -0.57}, "below_the_conduction_band_eV": {"HSE06": 3.15, "screened hybrid": 3.7, "r²SCAN+rVV10": 3.14, "rev-vdW-DF2": 2.41, "r²SCAN+rVV10 with spin–orbit coupling": 3.14}, "notes_on_the_results": {"caution": ["In HSE06 and the screened hybrid the perfect sheet's own level for trapped holes is deeper than this one or within 0.2 eV of it, so in this step the defect holds them little better, if at all."]}}, {"transition": "(+1/0)", "from_the_vacuum_eV": {"HSE06": -5.67, "screened hybrid": -5.78, "r²SCAN+rVV10": -5.7, "rev-vdW-DF2": -5.74, "r²SCAN+rVV10 with spin–orbit coupling": -5.7}, "above_the_valence_band_eV": {"HSE06": 0.64, "screened hybrid": 1.01, "r²SCAN+rVV10": 0.38, "rev-vdW-DF2": 0.28, "r²SCAN+rVV10 with spin–orbit coupling": 0.36}, "below_the_conduction_band_eV": {"HSE06": 2.21, "screened hybrid": 2.72, "r²SCAN+rVV10": 2.21, "rev-vdW-DF2": 1.59, "r²SCAN+rVV10 with spin–orbit coupling": 2.21}}, {"transition": "(0/-1)", "from_the_vacuum_eV": {"HSE06": -4.82, "screened hybrid": -4.87, "r²SCAN+rVV10": -4.78, "rev-vdW-DF2": -4.88, "r²SCAN+rVV10 with spin–orbit coupling": -4.77}, "above_the_valence_band_eV": {"HSE06": 1.49, "screened hybrid": 1.92, "r²SCAN+rVV10": 1.31, "rev-vdW-DF2": 1.14, "r²SCAN+rVV10 with spin–orbit coupling": 1.29}, "below_the_conduction_band_eV": {"HSE06": 1.35, "screened hybrid": 1.82, "r²SCAN+rVV10": 1.28, "rev-vdW-DF2": 0.73, "r²SCAN+rVV10 with spin–orbit coupling": 1.28}}], "agreement_of_the_methods": "HSE06, r²SCAN+rVV10 and rev-vdW-DF2 agree on the sign of the formation energy from the elements, and span 0.40 eV, or 12% of the largest. HSE06, screened hybrid, r²SCAN+rVV10 and rev-vdW-DF2 agree on its charge at mid-gap, though a level lies close to there. From the vacuum, the 4 functionals' (+2/+1) levels span 0.20 eV, or 7% of HSE06's gap. From the vacuum, the 4 functionals' (+1/0) levels span 0.11 eV, or 4% of HSE06's gap. From the vacuum, the 4 functionals' (0/-1) levels span 0.10 eV, or 4% of HSE06's gap.", "states": [{"charge": 2, "method": "HSE06", "net_spin_μB": 1, "structure": "One Ga lies 1.77 Å inwards and 0.05 Å sideways from a site of Se, with 3 Ga at 2.58 (×2) and 2.67 Å and 1 Se at 2.59 Å.", "largest_moments_μB": ["Ga 0.21", "Ga 0.16", "Ga 0.16", "Ga 0.07", "Ga 0.07"], "Bader_charges_e": ["Ga +0.26"], "one_electron_levels_in_the_gap_eV": {"HSE06": ["0.28: up, filled, 68% on Ga, 32% on Se", "1.08: up, empty, 71% on Ga, 29% on Se", "2.47: up, empty, 60% on Ga, 40% on Se", "2.82 (×2): up, empty, 62% on Ga, 38% on Se", "1.12: down, empty, 72% on Ga, 28% on Se", "1.16: down, empty, 72% on Ga, 28% on Se", "2.51: down, empty, 58% on Ga, 42% on Se"], "r²SCAN+rVV10 with spin–orbit coupling": ["0.19: filled", "0.64: empty", "0.70: empty", "0.75: empty", "2.14: empty", "2.17: empty", "2.43 (×3): empty", "2.46 (×3): empty", "2.53: empty"]}, "charge_correction_eV": 2.92, "nearest_atoms": ["Ga 0.00 0.02 0.60", "Ga 2.24 1.19 1.12", "Ga -2.24 1.19 1.12", "Se 0.00 0.08 -1.99", "Ga 0.00 -2.57 1.23", "Ga 0.00 -2.29 -1.32", "Ga -2.21 1.26 -1.36", "Ga 2.21 1.26 -1.36", "Se -1.89 3.23 2.36", "Se 1.89 3.23 2.36", "Se 1.92 -3.30 2.42", "Se -1.92 -3.30 2.42"]}, {"charge": 1, "method": "HSE06", "net_spin_μB": 2, "structure": "One Ga lies 1.51 Å inwards from a site of Se, with 3 Ga at 2.54 Å and 1 Se at 2.70 Å.", "largest_moments_μB": ["Ga 0.44", "Ga 0.22", "Ga 0.22", "Ga 0.22", "Ga 0.08", "Ga 0.08", "Ga 0.08"], "Bader_charges_e": ["Ga +0.20"], "one_electron_levels_in_the_gap_eV": {"HSE06": ["0.38 (×2): up, filled, 68% on Ga, 32% on Se", "2.64: up, empty, 59% on Ga, 41% on Se", "1.38 (×2): down, empty, 72% on Ga, 27% on Se", "2.72: down, empty, 56% on Ga, 44% on Se"], "r²SCAN+rVV10 with spin–orbit coupling": ["0.29: filled", "0.34: filled", "0.96: empty", "1.00: empty", "2.31: empty", "2.38: empty"]}, "charge_correction_eV": 0.74, "nearest_atoms": ["Ga 0.00 0.00 0.91", "Ga -2.18 1.26 1.22", "Ga 0.00 -2.52 1.22", "Ga 2.18 1.26 1.22", "Se 0.00 0.00 -1.78", "Ga -2.14 1.24 -1.25", "Ga 0.00 -2.48 -1.25", "Ga 2.15 1.24 -1.25"], "next_states_found": [{"higher_by_eV": {"HSE06": 0.05}, "net_spin_μB": 2, "structure": "One Ga lies 0.98 Å inwards from a site of Se, with 3 Ga at 2.52 Å."}, {"higher_by_eV": {"HSE06": 0.1}, "net_spin_μB": 0, "structure": "One Ga lies 1.57 Å inwards and 0.08 Å sideways from a site of Se, with 3 Ga at 2.46 (×2) and 2.64 Å and 1 Se at 2.63 Å."}]}, {"charge": 0, "method": "HSE06", "net_spin_μB": 1, "structure": "One Ga lies 0.66 Å inwards and 0.08 Å sideways from a site of Se, with 3 Ga at 2.41 (×2) and 2.52 Å.", "largest_moments_μB": ["Ga 0.26", "Ga 0.24", "Ga 0.06", "Ga 0.06"], "Bader_charges_e": ["Ga +0.09"], "one_electron_levels_in_the_gap_eV": {"HSE06": ["0.47: up, filled, 68% on Ga, 32% on Se", "0.53: up, filled, 69% on Ga, 31% on Se", "2.63: up, empty, 73% on Ga, 27% on Se", "0.64: down, filled, 70% on Ga, 30% on Se", "1.47: down, empty, 73% on Ga, 27% on Se", "2.73: down, empty, 69% on Ga, 31% on Se"], "r²SCAN+rVV10 with spin–orbit coupling": ["0.41: filled", "0.52: filled", "0.59: filled", "1.08: empty", "2.20: empty", "2.29: empty"]}, "nearest_atoms": ["Ga 0.00 0.00 1.78", "Ga -1.96 1.31 1.30", "Ga 0.17 -2.36 1.31", "Ga 2.15 1.22 1.28", "Ga 0.08 -2.29 -1.16", "Ga -1.95 1.21 -1.16", "Ga 1.96 1.12 -1.19", "Se -1.83 -3.29 2.43", "Se -3.76 0.05 2.43"], "next_states_found": [{"higher_by_eV": {"HSE06": 0.08}, "net_spin_μB": 1, "structure": "One Ga lies 1.31 Å inwards and 0.05 Å sideways from a site of Se, with 3 Ga at 2.43 (×2) and 2.52 Å and 1 Se at 2.79 Å."}]}, {"charge": -1, "method": "HSE06", "net_spin_μB": 0, "structure": "One Ga lies 0.52 Å inwards from a site of Se, with 3 Ga at 2.38 Å.", "Bader_charges_e": ["Ga +0.08"], "one_electron_levels_in_the_gap_eV": {"HSE06": ["0.00 (×2): filled, 64% on Se, 36% on Ga", "0.07: filled, 61% on Se, 39% on Ga", "0.87 (×2): filled, 71% on Ga, 29% on Se"], "r²SCAN+rVV10 with spin–orbit coupling": ["0.00 (×2): filled", "0.06 (×2): filled", "0.82 (×2): filled", "0.87 (×2): filled", "2.46 (×2): empty"]}, "charge_correction_eV": 0.71, "nearest_atoms": ["Ga 0.00 0.00 1.98", "Ga 0.00 -2.31 1.44", "Ga -2.00 1.16 1.44", "Ga 2.00 1.16 1.44", "Ga 0.00 -2.28 -1.04", "Ga 1.97 1.14 -1.04", "Ga -1.98 1.14 -1.04"]}], "lowest_neutral_shapes_of_the_search": [{"method": "r²SCAN+rVV10, roughly, in the small cell", "above_the_lowest_eV": 0.0, "net_spin_μB": 1, "structure": "One Ga lies 0.69 Å inwards and 0.06 Å sideways from a site of Se, with 3 Ga at 2.38 (×2) and 2.47 Å."}, {"method": "r²SCAN+rVV10, roughly, in the small cell", "above_the_lowest_eV": 0.44, "net_spin_μB": 1, "structure": "One Ga lies 1.06 Å outwards and 0.13 Å sideways from a site of Ga, with 1 Ga at 2.31 Å and 2 Se at 2.41 Å. From it, that site's other neighbours are 1 Ga at 3.30 Å. One Ga lies 1.16 Å inwards and 0.29 Å sideways from a site of Se, with 4 Ga at 2.31, 2.46 (×2) and 2.61 Å. Those two sites are 2.45 Å apart."}, {"method": "r²SCAN+rVV10, roughly, in the small cell", "above_the_lowest_eV": 0.68, "net_spin_μB": 1, "structure": "One Ga lies 1.08 Å outwards and 0.39 Å sideways from a site of Se, with 2 Ga at 2.87 and 2.92 Å. From it, that site's other neighbours are 1 Ga at 3.11 Å. Around a taken site of Se, Ga–Ga has closed from 3.75 to 2.95 Å and Ga–Ga has closed from 3.75 to 3.17 Å."}, {"method": "r²SCAN+rVV10, roughly, in the small cell", "above_the_lowest_eV": 0.78, "net_spin_μB": 1, "structure": "One Ga lies 1.03 Å outwards and 0.33 Å sideways from a site of Se, with 3 Ga at 2.81, 2.98 and 3.03 Å. Around a taken site of Se, Ga–Ga has closed from 3.75 to 2.83 Å."}], "run_times": ["r²SCAN+rVV10 single point in our DFT code (48 atoms): 17 s on 4 vCPUs (AMD EPYC).", "r²SCAN+rVV10 rough relaxations of the search, up to eight in turn, in our DFT code, 21 runs (48 atoms): 59 to 4,962 s each on 4 vCPUs (AMD EPYC, Intel Xeon).", "relaxations with a learned potential, and not DFT (48 atoms): 5 s on one shared H100.", "relaxations with the learned potential PET-MAD, and not DFT (48 atoms): 74 s on 16 vCPUs (Intel Xeon).", "r²SCAN+rVV10 single point in our DFT code, 7 runs (144 atoms): 64 to 212 s each on 16 vCPUs (AMD EPYC).", "r²SCAN+rVV10 relaxation in our DFT code, 10 runs (144 atoms): 129 to 445 s each on 16 vCPUs (AMD EPYC).", "HSE06 single point in our DFT code (144 atoms): 14 s on one H200.", "HSE06 relaxation in our DFT code, 11 runs (144 atoms): 16 to 30 s each on one H200.", "HSE06 relaxation in our DFT code, 4 runs (144 atoms): 14 to 35 s each on one H100.", "HSE06 relaxation in our DFT code (144 atoms): 833 s on 16 vCPUs (Intel Xeon).", "HSE06 search for a lower electronic state in our DFT code, 4 runs (144 atoms): 38 to 48 s each on one H200.", "r²SCAN+rVV10 search for a lower electronic state in our DFT code, 7 runs (144 atoms): 273 to 2,075 s each on 16 vCPUs (AMD EPYC, Intel Xeon).", "screened hybrid single point in our DFT code (144 atoms): 48 s on one H200.", "screened hybrid single point with a search for a lower electronic state in our DFT code, 4 runs (144 atoms): 67 to 157 s each on one H200.", "rev-vdW-DF2 single point in our DFT code (144 atoms): 47 s on 16 vCPUs (AMD EPYC).", "rev-vdW-DF2 relaxation with a search for a lower electronic state in our DFT code, 5 runs (144 atoms): 140 to 480 s each on 16 vCPUs (AMD EPYC, Intel Xeon).", "r²SCAN+rVV10 spin–orbit single point in our DFT code (144 atoms): 16 s on one H200.", "r²SCAN+rVV10 spin–orbit single point with a search for a lower electronic state in our DFT code, 3 runs (144 atoms): 41 to 50 s each on one H200.", "HSE06 search for a lower electronic state in our DFT code, in which at least one calculation stopped for want of memory, 2 runs (144 atoms): 619 to 865 s each on 16 vCPUs (AMD EPYC).", "HSE06 search for a lower electronic state in our DFT code (144 atoms): 1,236 s on 60 vCPUs (Intel Xeon).", "HSE06 search for a lower electronic state in our DFT code, 3 runs (144 atoms): 44 to 55 s each on one H100.", "r²SCAN+rVV10 spin–orbit single point with a search for a lower electronic state in our DFT code, 2 runs (144 atoms): 21 to 46 s each on one H100.", "screened hybrid single point with a search for a lower electronic state in our DFT code (144 atoms): 147 s on one H100."]}